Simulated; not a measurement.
{"film": "amorphous In–Al–Zn oxide (In:Al:Zn = 3:1:2)", "defect": "an oxygen vacancy", "series": "Oxygen vacancies in amorphous In–Al–Zn oxide (In:Al:Zn = 3:1:2), from site to site", "method": "Plane-wave PAW DFT in our DFT code, at the one k-point (¼, ¼, ¼) and at the film's own fixed lattice. r²SCAN found the structures, with the middle of a smooth cutoff at 330 eV in the searches and then at 540 eV. HSE06, DD-PBE0 and HISS are single points at those structures, at 510 eV. DD-PBE0 has 1/ε∞ = 0.274 of exact exchange, by the film's calculated ε∞, and HISS is a double range-separated hybrid. An even number of electrons was relaxed without spin, and then tested for a lower magnetic state in r²SCAN, but in the hybrids only at saddles with a narrow gap. \"HSE06, relaxed\" is no single point, but has each structure converged again in HSE06. At each charge DFT relaxed starting structures about the site, and for a full shell that stayed there a learned potential proposed more. The lowest form at the site was taken, which needn't be the lowest in the cell. Where hops were searched, it then settled, step by step, into any lower minimum that it reaches with its electrons kept, either over less than 0.2 eV or, if that minimum is no hop away, by a way no higher than its lowest hop. Values are for the settled form unless they say otherwise. A vacancy lies at that O site of the perfect film which is left over when all O are matched to those by the least movement, so it can move while trapped electrons stay on some of the same metals. An ionised one often settles at another site, and its main level then includes that move. Annealing, which wasn't done, would let an ionised one find lower sites and the glass close up further about it, and so raise its levels. Where no other start held two electrons, some moved metals or an O by 1 to 3 Å to make room for them, and how fast such a form arises is unknown. A formation energy has the Fermi level at the conduction edge, counts O from ½O₂ and H from ½H₂ at rest, and has Kumagai and Oba's correction for a charge's images. A level (q/q′) is the Fermi level at which those charges tie. Levels are counted from the same method's conduction edge in the perfect cell, with its atoms at rest, so a negative one is in the gap and a positive one in the band. That edge is at Γ, from a 2×2×2 mesh. Electrons that spread over more than a quarter of the atoms are the band's, and give no value. Atoms' shares and charges, lengths and harmonic wavenumbers are r²SCAN's. A free energy adds the ideal gas and three modes for each atom that comes or goes, and no other change in the film's vibrations or edges. To see whether the glass itself had relaxed, each full shell's form was undone, with any missing O put back in the best of up to 25 holes. A form one hop away wasn't, and may include such a gain. It's the end of one of the lowest few hops, and others may end lower. A metal counts as bonded to O and to H within 2.65 and 2.45 Å for In, 2.35 and 2.2 Å for Al and 2.5 and 2.25 Å for Zn. A bond to O is broken or made if it passes that by 0.15 Å on both sides. Coordinates are in Å from the O, the vacant site, the H or the middle of two H.", "film's_making": "The film is modelled by 6 cubic and periodic cells of 154 atoms, with no surface and no hydrogen of their own. They're fully oxidised (In at +3, Al at +3, Zn at +2), so no cation dopes them, and they have no carriers. A learned potential cooled each from a melt, at 30 K/ps from 1,900 to 700 K, at no pressure. Its cations began mixed at random, and cells so small can't show whether they would separate. r²SCAN relaxed the cells to zero pressure, though a cube keeps a shear stress, mostly of 1 to 2 GPa, and aged them: it put a vacancy (neutral, and +2) or a proton at each O, or a hydride beside each metal atom, relaxed, undid that and relaxed again, and kept forms that were over 0.04 eV lower with no O–O or metal–metal bond. A wider search can still find lower ones. A sputtered or ALD film isn't made so, and its structure may differ.", "known_errors": "A random sample of defects was repeated, across some tens of amorphous oxides of In or Sn with various other cations. At the same structures, 34 r²SCAN levels differed in VASP by 0.03 eV, and 70 formation energies by 0.05 (root mean squares; 2 and 4% of the gap). From each method's conduction edge, 136 levels lay on average 0.53 eV higher in r²SCAN than in the RPA with G₀W₀'s edge, and 0.38 higher in HSE06 (20 and 14% of G₀W₀'s gap). DD-PBE0's and HISS's differed from the RPA's by 2 and 4% of it (root mean squares), though their gaps are 19 and 23% wider. None of those was a one-electron level, or that of a hydroxyl's own search. The following tests are of the same methods in amorphous In–Ga–Zn oxides, and not in this film. At 34 sites r²SCAN's search was repeated with twice the effort and another seed. Of their 60 forms, 49 kept their energy within 0.05 eV. Seven came out lower, by up to 0.4 eV (about 30% of r²SCAN's gap), and four higher, by up to 0.75. Forms in five compositions were relaxed again in cells eight times as large, in r²SCAN at the lower cutoff and with no new search. Some bare vacancies then gave their electrons to the band, and fell by 0.4 to 1.5 eV (30% of r²SCAN's gap or more), so the small cell can hold forms that a film wouldn't. They were all three neutral ones whose filled level lay within 0.3 eV of the conduction edge, three of 13 from there to 0.7, and seven of nine at +1 within 0.6, but none of 13 deeper forms. With electrons kept at the defect, 39 levels moved by 0.05 eV (root mean square; 4% of that gap), and 81 formation energies by 0.06, but 20 others, in which more than five atoms move over 0.5 Å, by 0.18 (15%). Where the ionised vacancy barely stays at its site, how far it settles depends on the search. ", "lab_check": "Nothing that this method gives for defects in this film has been checked against measurements. Against six measured amorphous oxides with Sn or Mg, HSE06's gaps were on average 31% too narrow, and HISS's and DD-PBE0's 12 and 15% off (root mean squares). What follows is of the same method in oxides of In, Ga and Zn alone. We found no measured thermodynamic level or formation energy of this defect in an amorphous film, so those and their trends with composition are unchecked. In crystalline ZnO, each method makes the vacancy deep, with no stable +1 charge, as is observed. Its filled level's depth there was 32% (1.0 eV) less than its absorption peak's energy in HSE06, which misses our bar of 0.8 eV, and 9 to 11% less in DD-PBE0 and HISS. With no bar set, 53 neutral vacancies' filled levels in amorphous InGaZnO₄ were compared with the mean optical depths of states in two sorts of transistor, which were put down to vacancies only by comparison with DFT. On average HSE06's were 17 and 31% too shallow, DD-PBE0's 36 and 13% too deep, and HISS's within 15%. HSE06's gap of amorphous InGaZnO₄ is 21% under measured ones, and DD-PBE0's and HISS's are 8 to 9% over.", "cell": {"atoms": "In33 Al11 Zn22 O88", "side_Å": 12.41, "film's_density_g/cm³": 5.88}, "site": "cell 6, site 123 (In3Zn), an O that was chosen at random, apart from its cell's others", "that_O_in_the_perfect_film": {"its_metals_(and_how_many_O_each_has)": "Zn at 1.96 Å (4 O), In at 2.09 Å (5 O), In at 2.28 Å (5 O), In at 2.30 Å (6 O)", "Bader_charge_e": -1.28, "electron's_potential_energy_over_the_mean_at_O_eV": -0.33, "atoms_within_3.5_Å_xyz": "O 0.00 0.00 0.00; Zn 1.70 0.86 -0.45; In -1.50 1.45 0.17; In -0.30 -2.22 -0.40; In 0.81 -0.21 2.14; O -0.03 -2.11 1.68; O 2.63 -0.37 0.91; O -1.51 1.71 -1.93; O 1.08 2.79 -0.44; O 1.32 1.97 2.18; O 1.76 -2.63 -0.63; O -2.85 -0.71 -1.36; O -3.17 0.54 1.10; O -0.98 2.92 1.62"}, "cell's_gap_eV": {"r²SCAN": 1.39, "HSE06": 2.46, "DD-PBE0": 3.39, "HISS": 3.39, "HSE06, relaxed": 2.51}, "calculated_static_permittivity_in_the_correction": 13.8, "charges": [{"charge": "+2", "starting_structures": "28, of which 3 went to another place or bonding", "film's_change": {"furthest_move": "O by 1.60 Å", "move_over_0.5_Å": "8 O, 1 Al, 4 In and 2 Zn", "bonds_broken": "5 In–O and 1 Zn–O", "bonds_made": "4 In–O, 1 Al–O and 1 Zn–O"}, "atoms_within_3.5_Å_xyz": "O -1.29 -0.33 -1.20; In -1.54 1.37 0.11; O -0.39 -1.58 1.43; In -0.46 -2.18 -0.61; Zn 2.16 1.15 -0.28; In 0.87 -0.15 2.34; O 2.33 -0.38 0.86; O -1.24 2.07 -1.84; O 1.24 2.88 -0.36; O 1.61 -2.64 -0.64; Al -1.66 0.53 -2.77; O 1.41 1.97 2.26; O -0.88 2.84 1.55; O -3.23 0.47 1.00", "formation_energy_eV": {"r²SCAN": 2.85, "HSE06": 2.95, "DD-PBE0": 3.77, "HISS": 3.98, "HSE06, relaxed": 3.0}, "of_which_the_images'_correction_in_r²SCAN_eV": 0.31, "a_lower_form_one_hop_away": {"hop": "the vacancy moves", "barrier_in_r²SCAN_eV": 0.68, "formation_energy_eV": {"r²SCAN": 2.65, "HSE06": 2.73, "DD-PBE0": 3.53, "HISS": 3.64, "HSE06, relaxed": 2.78}}}, {"charge": "+1", "starting_structures": "5, of which 2 gave electrons to the conduction band", "trapped_electrons": {"of_the_highest_filled_level": "In with 4 O has 24% (and gains 0.38 e), In with 5 O has 11% (and gains 0.20 e)", "closest_of_those_metals": "In–In at 3.09 Å, against 3.46 in the perfect film"}, "film's_change": {"furthest_move": "O by 1.21 Å", "move_over_0.5_Å": "10 O, 4 In and 6 Zn", "bonds_broken": "6 In–O and 6 Zn–O", "bonds_made": "6 In–O and 10 Zn–O"}, "trapped_electrons'_Kohn–Sham_level_eV": {"r²SCAN": -0.33, "HSE06": -0.8, "DD-PBE0": -1.62, "HISS": -1.33, "HSE06, relaxed": -0.91}, "formation_energy_eV": {"r²SCAN": 2.89, "HSE06": 2.84, "DD-PBE0": 3.28, "HISS": 3.55, "HSE06, relaxed": 2.87}, "of_which_the_images'_correction_in_r²SCAN_eV": 0.1}, {"charge": "0", "starting_structures": "35, of which 5 gave electrons to the conduction band", "trapped_electrons": {"of_the_highest_filled_level": "In with 4 O has 30% (and gains 0.90 e), In with 5 O has 6% (and gains 0.17 e)", "closest_of_those_metals": "In–In at 3.00 Å, against 3.46 in the perfect film"}, "has_settled_at_another_O_site": {"its_metals_(and_how_many_O_each_has)": "Al at 1.95 Å (5 O), In at 2.11 Å (5 O), In at 2.14 Å (6 O), In at 2.21 Å (6 O)", "Bader_charge_e": -1.41, "electron's_potential_energy_over_the_mean_at_O_eV": -0.26}, "from_the_chosen_site_Å": 3.4, "film's_change": {"furthest_move": "O by 2.61 Å", "move_over_0.5_Å": "9 O, 2 Zn, 3 In and 1 Al", "bonds_broken": "6 In–O, 1 Al–O and 3 Zn–O", "bonds_made": "7 In–O, 1 Al–O and 4 Zn–O"}, "atoms_within_3.5_Å_xyz": "O -1.32 -0.31 0.29; In 1.70 0.75 -0.61; Al -1.71 1.10 -0.68; In 0.12 -0.25 2.14; O -0.18 2.03 -0.79; O 0.14 -0.69 -2.08; In -0.60 -2.04 -0.68; O 0.10 -2.28 1.34; O -0.02 1.82 2.49; Zn -2.91 0.15 1.60; O -2.76 1.80 0.52; O 2.30 -0.02 2.50; In 0.36 3.25 0.97", "trapped_electrons'_Kohn–Sham_level_eV": {"r²SCAN": -0.49, "HSE06": -1.03, "DD-PBE0": -1.84, "HISS": -1.51, "HSE06, relaxed": -1.11}, "formation_energy_eV": {"r²SCAN": 2.94, "HSE06": 2.6, "DD-PBE0": 2.64, "HISS": 2.9, "HSE06, relaxed": 2.56}, "formation_energy_at_the_chosen_site,_before_it_settles_eV": {"r²SCAN": 3.19, "HSE06": 2.82, "DD-PBE0": 2.87, "HISS": 3.14, "HSE06, relaxed": 2.76}}], "level_(+2/0)_from_the_conduction_edge_eV": {"r²SCAN": 0.05, "HSE06": -0.17, "DD-PBE0": -0.56, "HISS": -0.54, "HSE06, relaxed": -0.22}, "that_level_with_the_lower_forms_one_hop_away_eV": {"r²SCAN": 0.14, "HSE06": -0.07, "DD-PBE0": -0.44, "HISS": -0.37, "HSE06, relaxed": -0.11}, "stable_charge_at_the_conduction_edge,_before_any_hop": {"r²SCAN": "+2", "HSE06": "0", "DD-PBE0": "0", "HISS": "0", "HSE06, relaxed": "0"}, "those_methods_agree_on_it": false, "levels_with_every_charge_at_the_chosen_site_eV": {"(+2/0)": {"r²SCAN": 0.17, "HSE06": -0.06, "DD-PBE0": -0.45, "HISS": -0.42, "HSE06, relaxed": -0.12}, "(+2/+1)": {"r²SCAN": 0.05, "HSE06": -0.11, "DD-PBE0": -0.5, "HISS": -0.43, "HSE06, relaxed": -0.12}, "(+1/0)": {"r²SCAN": 0.29, "HSE06": -0.02, "DD-PBE0": -0.41, "HISS": -0.41, "HSE06, relaxed": -0.11}}, "correlation_energy_U_there,_the_second_electron's_level_less_the_first's_eV": {"r²SCAN": 0.24, "HSE06": 0.09, "DD-PBE0": 0.09, "HISS": 0.02, "HSE06, relaxed": 0.01}, "notes": ["At charge +2, the film doesn't go back once the defect is undone, but in r²SCAN stays 0.26 eV over where it began.", "At charge +1, in r²SCAN, the highest filled level lies over the conduction edge or within 0.6 eV of it, so in a larger cell the band may take its electrons."], "note_on_the_runs": "A run of rough relaxations has up to four, with the time of all and the steps of the longest.", "run_times": ["rough r²SCAN relaxations of a search, in our DFT code, 44 runs (153 to 154 atoms): 90 to 2,235 s each on 4 vCPUs (AMD EPYC, Intel Xeon).", "relaxations with a learned potential, and not DFT, 2 runs (153 atoms): 5 to 6 s each on one shared H100.", "r²SCAN relaxation and single point, in our DFT code, 6 runs (153 to 154 atoms): 155 to 850 s each on 8 vCPUs (AMD EPYC, Intel Xeon).", "single points in HSE06, DD-PBE0, HISS, with the search for lower states, in our DFT code, 5 runs (153 to 154 atoms): 37 to 114 s each on one H100.", "HSE06 relaxation and single point, in our DFT code, 5 runs (153 to 154 atoms): 20 to 52 s each on one H100.", "the molecule O₂ in each method, in our DFT code (2 atoms): 195 s on 8 vCPUs (AMD EPYC).", "r²SCAN force constants by finite differences, in our DFT code (154 atoms): 351 s on 8 vCPUs (Intel Xeon).", "single points in r²SCAN, HSE06, DD-PBE0, HISS, with the search for lower states, in our DFT code (154 atoms): 101 s on one H100.", "single points in HSE06, with the search for lower states, in our DFT code (154 atoms): 36 s on one H100."]}